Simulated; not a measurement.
{"series": "Reduction of M(III) with only water's ligands, at a net charge of +1, to M(II), with a proton for each electron", "what_changes": "the element M", "about": "These values are gathered from the members' own records, and the series may have further members that aren't given here. A pair of members is compared in the methods that have both. The methods disagree on it if two put it in opposite orders, each by more than any stated margin, and it's otherwise too close to tell if one is within that margin. Signs are counted likewise. A percentage is null where the mean size is within the margin. Agreement between methods doesn't show that they're right.", "quantities": [{"quantity": "standard potential against the hydrogen electrode, in V, with 12 outer waters", "methods_and_checks": ["Single points in def2-TZVPD and SMD water, with any CCSD(T) in a local approximation (DLPNO) and near its basis limit, on B3LYP-D4's structures and vibrations of the lowest forms that a learned potential proposed, at 25 °C. Any CCSD(T) has ωB97M-V's outer waters. All methods share their arrangements, which scatter by about 6 kJ/mol a solute, so small differences between members may be chance. Against 76 potentials that were measured, or follow from measured constants, ωB97M-V's values with 12 outer waters were 0.20 V off on average (34% of their mean size), with a mean error of +0.12. The other methods' average misses were: PBE0-D3(BJ) 0.19, r²SCAN-D4 0.31, CCSD(T) 0.08 (on 12). Between like-charged cases that differ only in the ion or the ligand, the 104 changes were off by 35% of their measured mean size, and 96% of the 83 of 0.2 V or more had the right sign. Within one oxidation state, the 46 changes were off by 14% of their measured mean size, and 100% of the 35 of 0.2 V or more had the right sign. The check of ωB97M-V, whose marks were 0.3 V, 50% and 85%, was passed."], "members": [{"member": "V", "note": "[V(OH)₂(H₂O)₄]⁺ + H⁺ + e⁻ ⇌ [V(OH)(H₂O)₅]⁺.", "ωB97M-V": -0.25, "PBE0-D3(BJ)": -0.27, "r²SCAN-D4": -0.59}, {"member": "Cr", "note": "[Cr(OH)₂(H₂O)₄]⁺ + H⁺ + e⁻ ⇌ [Cr(OH)(H₂O)₄]⁺ + H₂O.", "ωB97M-V": -0.35, "PBE0-D3(BJ)": -0.26, "r²SCAN-D4": -0.85}, {"member": "Mn", "note": "[Mn(OH)₂(H₂O)₄]⁺ + H⁺ + e⁻ ⇌ [Mn(OH)(H₂O)₅]⁺.", "ωB97M-V": 1.19, "PBE0-D3(BJ)": 1.13, "r²SCAN-D4": 0.54}, {"member": "Fe", "note": "[Fe(OH)₂(H₂O)₄]⁺ + H⁺ + e⁻ ⇌ [Fe(OH)(H₂O)₅]⁺.", "ωB97M-V": 0.93, "PBE0-D3(BJ)": 0.78, "r²SCAN-D4": 0.18}, {"member": "Co", "note": "[Co(OH)₂(H₂O)₄]⁺ + H⁺ + e⁻ ⇌ [Co(OH)(H₂O)₅]⁺.", "ωB97M-V": 1.81, "PBE0-D3(BJ)": 1.99, "r²SCAN-D4": 1.0}, {"member": "Ni", "note": "[Ni(OH)₂(H₂O)₄]⁺ + H⁺ + e⁻ ⇌ [Ni(OH)(H₂O)₅]⁺.", "ωB97M-V": 2.5, "PBE0-D3(BJ)": 2.43, "r²SCAN-D4": 1.69}, {"member": "Cu", "note": "[CuO(H₂O)₄]⁺ + H₂O + H⁺ + e⁻ ⇌ [Cu(OH)(H₂O)₅]⁺. Its record lists a doubt.", "ωB97M-V": 2.51, "PBE0-D3(BJ)": 2.4, "r²SCAN-D4": 2.31}, {"member": "Ru", "note": "[Ru(OH)₂(H₂O)₄]⁺ + H⁺ + e⁻ ⇌ [Ru(OH)(H₂O)₅]⁺.", "ωB97M-V": 0.01, "PBE0-D3(BJ)": -0.19, "r²SCAN-D4": -0.59}], "agreement": {"margin": 0.05, "all methods": {"on_each_member's_sign": {"agree": 7, "disagree": 0, "too_close_to_tell": 1}, "on_each_pair's_order": {"agree": 25, "disagree": 0, "too_close_to_tell": 3}}, "PBE0-D3(BJ) against ωB97M-V": {"on_each_member's_sign": {"agree": 7, "disagree": 0, "too_close_to_tell": 1}, "on_each_pair's_order": {"agree": 26, "disagree": 0, "too_close_to_tell": 2}, "mean_difference": -0.0425, "mean_absolute_difference_as_percent_of_the_mean_size": 9.2, "mean_absolute_difference_in_changes_between_members_as_percent_of_their_mean_size": 10.5}, "r²SCAN-D4 against ωB97M-V": {"on_each_member's_sign": {"agree": 7, "disagree": 0, "too_close_to_tell": 1}, "on_each_pair's_order": {"agree": 26, "disagree": 0, "too_close_to_tell": 2}, "mean_difference": -0.583, "mean_absolute_difference_as_percent_of_the_mean_size": 48.8, "mean_absolute_difference_in_changes_between_members_as_percent_of_their_mean_size": 18.8}}}, {"quantity": "standard potential against the hydrogen electrode, in V, with no outer waters", "methods_and_checks": ["Single points in def2-TZVPD and SMD water, with any CCSD(T) in a local approximation (DLPNO) and near its basis limit, on B3LYP-D4's structures and vibrations of the lowest forms that a learned potential proposed, at 25 °C. Each species' form was chosen by ωB97M-V, allowing for outer waters, and so needn't be its lowest without them, or in another method. Against 76 potentials that were measured, or follow from measured constants, ωB97M-V's values with no outer waters were 0.47 V off on average (83% of their mean size), with a mean error of +0.43. The other methods' average misses were: PBE0-D3(BJ) 0.36, r²SCAN-D4 0.27, LC-ωPBE-D3(BJ) 0.44, CCSD(T) 0.29 (on 12). Between like-charged cases that differ only in the ion or the ligand, the 104 changes were off by 29% of their measured mean size, and 99% of the 83 of 0.2 V or more had the right sign. Within one oxidation state, the 46 changes were off by 18% of their measured mean size, and 100% of the 35 of 0.2 V or more had the right sign. The check of ωB97M-V, whose marks were 0.3 V, 50% and 85%, was missed."], "members": [{"member": "V", "note": "[V(OH)₂(H₂O)₄]⁺ + H⁺ + e⁻ ⇌ [V(OH)(H₂O)₅]⁺.", "ωB97M-V": -0.3, "PBE0-D3(BJ)": -0.38, "r²SCAN-D4": -0.72, "LC-ωPBE-D3(BJ)": -0.25}, {"member": "Cr", "note": "[Cr(OH)₂(H₂O)₄]⁺ + H⁺ + e⁻ ⇌ [Cr(OH)(H₂O)₄]⁺ + H₂O.", "ωB97M-V": -0.1, "PBE0-D3(BJ)": -0.09, "r²SCAN-D4": -0.64, "LC-ωPBE-D3(BJ)": 0.03}, {"member": "Mn", "note": "[Mn(OH)₂(H₂O)₄]⁺ + H⁺ + e⁻ ⇌ [Mn(OH)(H₂O)₅]⁺.", "ωB97M-V": 1.18, "PBE0-D3(BJ)": 1.07, "r²SCAN-D4": 0.5, "LC-ωPBE-D3(BJ)": 1.14}, {"member": "Fe", "note": "[Fe(OH)₂(H₂O)₄]⁺ + H⁺ + e⁻ ⇌ [Fe(OH)(H₂O)₅]⁺.", "ωB97M-V": 1.05, "PBE0-D3(BJ)": 0.88, "r²SCAN-D4": 0.28, "LC-ωPBE-D3(BJ)": 1.14}, {"member": "Co", "note": "[Co(OH)₂(H₂O)₄]⁺ + H⁺ + e⁻ ⇌ [Co(OH)(H₂O)₅]⁺.", "ωB97M-V": 1.93, "PBE0-D3(BJ)": 2.06, "r²SCAN-D4": 1.15, "LC-ωPBE-D3(BJ)": 1.91}, {"member": "Ni", "note": "[Ni(OH)₂(H₂O)₄]⁺ + H⁺ + e⁻ ⇌ [Ni(OH)(H₂O)₅]⁺.", "ωB97M-V": 2.42, "PBE0-D3(BJ)": 2.29, "r²SCAN-D4": 1.6, "LC-ωPBE-D3(BJ)": 2.32}, {"member": "Cu", "note": "[CuO(H₂O)₄]⁺ + H₂O + H⁺ + e⁻ ⇌ [Cu(OH)(H₂O)₅]⁺. Its record lists a doubt.", "ωB97M-V": 2.4, "PBE0-D3(BJ)": 2.31, "r²SCAN-D4": 2.21, "LC-ωPBE-D3(BJ)": 2.29}, {"member": "Ru", "note": "[Ru(OH)₂(H₂O)₄]⁺ + H⁺ + e⁻ ⇌ [Ru(OH)(H₂O)₅]⁺.", "ωB97M-V": 0.12, "PBE0-D3(BJ)": -0.13, "r²SCAN-D4": -0.52, "LC-ωPBE-D3(BJ)": -0.03}], "agreement": {"margin": 0.05, "all methods": {"on_each_member's_sign": {"agree": 6, "disagree": 1, "too_close_to_tell": 1}, "on_each_pair's_order": {"agree": 25, "disagree": 1, "too_close_to_tell": 2}}, "PBE0-D3(BJ) against ωB97M-V": {"on_each_member's_sign": {"agree": 7, "disagree": 1}, "on_each_pair's_order": {"agree": 26, "disagree": 0, "too_close_to_tell": 2}, "mean_difference": -0.0862, "mean_absolute_difference_as_percent_of_the_mean_size": 10.2, "mean_absolute_difference_in_changes_between_members_as_percent_of_their_mean_size": 10.1}, "r²SCAN-D4 against ωB97M-V": {"on_each_member's_sign": {"agree": 7, "disagree": 1}, "on_each_pair's_order": {"agree": 27, "disagree": 0, "too_close_to_tell": 1}, "mean_difference": -0.605, "mean_absolute_difference_as_percent_of_the_mean_size": 50.9, "mean_absolute_difference_in_changes_between_members_as_percent_of_their_mean_size": 18.7}, "LC-ωPBE-D3(BJ) against ωB97M-V": {"on_each_member's_sign": {"agree": 6, "disagree": 0, "too_close_to_tell": 2}, "on_each_pair's_order": {"agree": 25, "disagree": 1, "too_close_to_tell": 2}, "mean_difference": -0.0188, "mean_absolute_difference_as_percent_of_the_mean_size": 7.3, "mean_absolute_difference_in_changes_between_members_as_percent_of_their_mean_size": 9.2}}}]}